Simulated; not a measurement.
{"formula": "TaIrSe4", "space_group": "Cm", "property": "effective masses", "method": {"name": "r²SCAN+rVV10 without spin–orbit coupling or phonons, as the bare bands' conductivity masses, averaged over each edge's carriers at 300 K", "program": "The DFT code and BoltzTraP2 26.3.1", "known_error": "In our tests against HSE06 with spin–orbit coupling, r²SCAN's mean masses were 8% off for the electrons of 12 semiconductors and 13% off for the holes of nine, which were mostly too light."}, "notes": ["The layers lie in the bc plane.", "A carrier's mass is the harmonic mean over directions.", "The distance to the next band is the least at one k-point, among the states within 0.1 eV of the edge.", "Spin–orbit coupling on its heavy atoms can change the masses markedly.", "Coordinates of k are in the reciprocal axes of the conventional cell.", "The remaining notes are on the crystal's structure and ground state.", "With spin–orbit coupling a gap in r²SCAN+rVV10 is usually too narrow, so it needn't be nearer the real one than the gap without."], "caution": "The crystal's structure or ground state is in some doubt; see the notes after the results.", "values": {"electron_mass_mₑ": 0.58, "electron_masses_by_direction_mₑ": {"along b": 0.24, "at 23° from c": 1.3, "at 11° from [101]": 4.3}, "electron_mass_within_layers_mₑ": 0.41, "electron_density_of_states_mass_mₑ": 1.1, "effective_density_of_conduction_states_at_300_K_per_cm3": 2.8e+19, "conduction_bottom_at": "zone-boundary point k = (0, 0, 0.5)", "distance_to_the_next_conduction_band_eV": 1.0, "hole_mass_mₑ": 1.2, "hole_masses_by_direction_mₑ": {"at 15° from the normal to the bc plane": 0.84, "along b": 1.1, "at 15° from c": 2.6}, "hole_mass_within_layers_mₑ": 1.5, "hole_density_of_states_mass_mₑ": 3.1, "effective_density_of_valence_states_at_300_K_per_cm3": 1.4e+20, "valence_top_at": "near k = (0.09, 0.07, −0.07)", "distance_to_the_next_valence_band_eV": 0.1}, "structure": {"cell": {"a": 12.976, "b": 3.595, "c": 5.847, "beta": 104.41}, "sites": [["Ir", "2a", 0, 0, 0], ["Ta", "2a", 0.4908, 0, 0.598], ["Se", "2a", 0.1027, 0, 0.4283], ["Se", "2a", 0.394, 0, 0.1318], ["Se", "2a", 0.6336, 0, 0.9621], ["Se", "2a", 0.8543, 0, 0.6221]], "relaxed_in": "r²SCAN+rVV10", "starting_structure": "a calculated one from the Alexandria database"}, "ground_state": {"method": "r²SCAN+rVV10", "program": "dft", "energy_above_hull_meV_per_atom": 10, "magnetic_order": "none"}, "notes_on_the_results": {"notes": ["The remaining notes are on the crystal's structure and ground state.", "The crystal lies 10 meV per atom above another structure of this formula, one built by analogy with a form of TaIrTe₄, in space group Pmn2_1.", "At its size, the gap in r²SCAN+rVV10 is typically 20 to 40% too narrow, by our tests, and can be under half the real one."]}, "run_times": {"this_property": ["r²SCAN+rVV10 single point with band energies, 2 runs (6 atoms, 200 k-points): 13 s (bands at 1 k-point) and 22 s (bands at 121 k-points) on 4 vCPUs (AMD EPYC).", "r²SCAN+rVV10 single point with band energies, 4 runs (6 atoms, 200 k-points): from 9 s (bands at 255 k-points) to 12 s (bands at 320 k-points) on 16 vCPUs (AMD EPYC), summing to 42 s.", "BoltzTraP2, band interpolation and Boltzmann transport (6 atoms, 4 bands, 618 irreducible k-points): 8 s on 4 vCPUs (Intel Xeon).", "Together these used 14 vCPU-minutes."]}}